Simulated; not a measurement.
{"formula": "Na3Eu2(BO3)3", "space_group": "Amm2", "property": "band gap", "method": {"name": "HSE06, without phonons or spin–orbit coupling", "program": "dft", "known_error": "We have no test on trivalent europium, whose empty 4f level may set the gap, and in our tests on three chalcogenides of divalent europium, whose gaps start from 4f levels, HSE06 was 1 to 1.5 eV narrower than the measured gap."}, "notes": ["Whether the gap is direct is judged in the zone of the magnetic cell, which is twice as large as the crystal's primitive cell and folds its bands.", "HSE06 with spin–orbit coupling isn't set up here for magnets.", "Spin–orbit coupling, which is left out, splits a partly filled f shell, and may change this gap markedly.", "The remaining notes are on the crystal's structure and ground state.", "r²SCAN puts Eu's filled 4f levels too high, which narrows the gap of a compound of divalent Eu or closes it, and its volume can be 5% too small. It also binds trivalent Eu too weakly, by about 0.6 eV for each Eu atom beyond its usual error, in our test against measurement.", "r²SCAN can choose the wrong magnetic order, or give one to a crystal that really has none."], "caution": "The crystal's structure or ground state is in some doubt; see the notes after the results.", "structure": {"cell": {"a": 5.082, "b": 11.115, "c": 6.96}, "sites": [["Na", "2a", 0, 0, 0], ["Na", "2a", 0, 0, 0.4311], ["Na", "2b", 0.5, 0, 0.6833], ["Eu", "4e", 0.5, 0.2134, 0.3188], ["B", "2b", 0.5, 0, 0.0977], ["B", "4d", 0, 0.2207, 0.6407], ["O", "2b", 0.5, 0, 0.2965], ["O", "4d", 0, 0.1671, 0.2206], ["O", "4e", 0.5, 0.1067, 0.9998], ["O", "8f", 0.2357, 0.1623, 0.608]], "relaxed_in": "r²SCAN", "starting_structure": "a guess, made by putting other elements into another crystal's structure, and relaxing or resizing it with learned potentials"}, "values": {"band_gap_eV": 3.06, "gap_type": "indirect", "least_direct_gap_eV": 3.14, "band_gap_with_spin_orbit_eV": null}, "ground_state": {"method": "r²SCAN", "program": "dft", "energy_above_hull_meV_per_atom": 15, "band_gap_eV": 0.44, "magnetic_order": "antiferromagnetic", "kind_of_order_is_decided_in_this_method": false}, "notes_on_the_results": {"notes": ["The remaining notes are on the crystal's structure and ground state.", "Its Eu has a moment of about 6 μB, which marks it as trivalent, or nearly so. The real trivalent ion has no moment in its ground state, since its orbital moment, which is left out here, cancels its spin. r²SCAN also puts its one empty majority-spin 4f level at or just above the Fermi level, which closes any real gap or makes it far too narrow.", "The magnetic order is undecided, since the states that were compared may fill their orbitals differently."]}, "run_times": {"this_property": ["HSE06 single point with band energies (34 atoms, 16 k-points, bands at 5 k-points, spin-polarised): 2.0 min on 16 vCPUs (Intel Xeon)."]}}